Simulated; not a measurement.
{"formula": "CeWO4Br", "space_group": "Pc", "property": "orbital make-up of the electronic states", "method": {"name": "r²SCAN+U (U = 1 eV on Ce and 3 eV on W), with Löwdin's projections of the states", "program": "dft", "known_error": "We haven't tested it with a U on an f shell, and without a U another choice of orbitals often changes a share by 10 to 60% of itself, and typically moves a centre by 0.1 eV, or by 0.3 for an early metal's d and 0.7 for a metal's p."}, "notes": ["The DFT code projects the states on free atoms' orbitals, made orthogonal by Löwdin's method, and our own script averages over energy, so counts and shares are approximate.", "A shell's centre is the mean energy of the middle 80% of its filled states, over all its element's atoms, and its marks are the means around their 10% and 90% points. Its count includes its share of the bonds, so a formally empty shell has one too.", "What a shell has below the lowest energy that is counted, as in the 2s bands of N, O and F, is left out, so its count can be short.", "Energies are from the valence-band top, and states are counted down to −12 eV. A shell may have gaps between its marks, so its centre is a mean and needn't be a level. Weight in a distant band can pull a mark far out, and the centre too.", "The U lowers the filled states of the shell that it acts on and raises the empty ones, so these figures depend on its size.", "The shares of the highest filled and the lowest empty state are means over any states that are degenerate with them. Those within 0.3 eV can differ, since a flatter band nearby can outweigh that state.", "The rest of the states lies in shells that aren't named, such as most elements' outer s, or in no orbital, as between the atoms. Most metals' empty p shells aren't projected on, so their neighbours' counts and shares take in part of that weight.", "The d shell of Ce is wide enough to take in part of the neighbours' states, so its weight in the filled states can be too high.", "These states are calculated without spin–orbit coupling, which would split Br 4p, Ce 4f and W 5d.", "The remaining notes are on the crystal's structure and ground state.", "In our tests on UO₂, CeO₂ and CeF₃, the gap in r²SCAN+U was about 1 to 3 eV too narrow (against the measured gaps in Chen and Kaltsoyannis, J. Phys. Chem. C 126, 11426, 2022; Lukens et al., Chemical Science, 2023; and Itoh et al., Journal of Luminescence, 2009).", "With spin–orbit coupling a gap in r²SCAN+U is usually too narrow, so it needn't be nearer the real one than the gap without.", "r²SCAN+U can choose the wrong magnetic order, or give one to a crystal that really has none."], "caution": "The crystal's structure or ground state is in some doubt; see the notes after the results.", "structure": {"cell": {"a": 9.887, "b": 5.985, "c": 7.812, "beta": 90.03}, "sites": [["Ce", "2a", 0, 0.0522, 0], ["Ce", "2a", 0.4383, 0.4475, 0.2489], ["W", "2a", 0.5775, 0.0019, 0.0244], ["W", "2a", 0.861, 0.4967, 0.7744], ["O", "2a", 0.4927, 0.2692, 0.5256], ["O", "2a", 0.4954, 0.2641, 0.9683], ["O", "2a", 0.5644, 0.0604, 0.2522], ["O", "2a", 0.6847, 0.5018, 0.2468], ["O", "2a", 0.7538, 0.0076, 0.4979], ["O", "2a", 0.8737, 0.439, 0.0025], ["O", "2a", 0.9438, 0.2309, 0.276], ["O", "2a", 0.9455, 0.2361, 0.7192], ["Br", "2a", 0.1941, 0.4942, 0.9975], ["Br", "2a", 0.2444, 0.0042, 0.2482]], "relaxed_in": "r²SCAN+U (U = 1 eV on Ce and 3 eV on W)", "starting_structure": "a measured one from the Crystallography Open Database"}, "values": {"filled_shells": {"Ce 5d": {"electrons_per_atom": 1.1, "centre_eV": -4.56, "lower_mark_eV": -6.6, "upper_mark_eV": -2.3}, "Ce 4f": {"electrons_per_atom": 1.2, "centre_eV": -0.25, "lower_mark_eV": -3.1, "upper_mark_eV": 0.0}, "W 5d": {"electrons_per_atom": 3.0, "centre_eV": -6.2, "lower_mark_eV": -7.3, "upper_mark_eV": -4.7}, "O 2p": {"electrons_per_atom": 4.8, "centre_eV": -4.59, "lower_mark_eV": -6.7, "upper_mark_eV": -2.9}, "Br 4p": {"electrons_per_atom": 5.4, "centre_eV": -2.44, "lower_mark_eV": -3.9, "upper_mark_eV": -1.4}}, "shares_within_0.3_eV_of_the_valence_band_top_percent": {"Ce 4f": 97, "Br 4p": 1, "O 2p": 1}, "shares_within_0.3_eV_of_the_conduction_band_bottom_percent": {"W 5d": 47, "Ce 4f": 29, "O 2p": 17, "Ce 5d": 4, "the rest": 2}, "shares_of_the_highest_filled_state_percent": {"Ce 4f": 95, "Br 4p": 3, "O 2p": 1}, "shares_of_the_lowest_empty_state_percent": {"W 5d": 60, "O 2p": 19, "Ce 4f": 14, "Ce 5d": 6, "the rest": 1}, "other_spins_edge_below_the_valence_band_top_eV": 0.81, "other_spins_edge_above_the_conduction_band_bottom_eV": 0.02, "top_and_bottom_have_opposite_spins": false}, "ground_state": {"method": "r²SCAN+U", "program": "dft", "energy_above_hull_meV_per_atom": 0, "magnetic_order": "ferromagnetic", "kind_of_order_is_decided_in_this_method": false}, "notes_on_the_results": {"notes": ["The remaining notes are on the crystal's structure and ground state.", "The magnetic order is undecided, since the lowest states are too close to rank with confidence.", "The electrons with a U may settle in several states, and this is the lowest that a search found in this cell."]}, "run_times": {"this_property": ["r²SCAN+U single point with density of states (28 atoms, 60 k-points, 420-point k-mesh for the density of states, spin-polarised): 7.8 min on 16 vCPUs (Intel Xeon)."]}}